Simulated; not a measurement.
{"series": "CH3C(CH3)NCCH2*, on the clean faces of conductors", "what_changes": "the face", "about": "These values are gathered from the members' own records, and the series may have further members that aren't given here. A pair of members is compared in the methods that have both. The methods disagree on it if two put it in opposite orders, each by more than any stated margin, and it's otherwise too close to tell if one is within that margin. Signs are counted likewise. A percentage is null where the mean size is within the margin. Agreement between methods doesn't show that they're right.", "quantities": [{"quantity": "the energy of 5 CH4(g) + NH3(g) → CH3C(CH3)NCCH2* + 7.5 H2(g), in eV", "methods_and_checks": ["Plane-wave PAW DFT. rev-vdW-DF2 made the structures and vibrations, from starts that learned potentials proposed, and r²SCAN+rVV10, optB88-vdW and RPBE are single points on those structures. optB88-vdW is close kin to rev-vdW-DF2, so their agreement shows little, and RPBE has no dispersion, so it binds large fragments too weakly. A star marks what is adsorbed. Each fragment is alone in its cell on a clean face, where a film that grows is crowded and rough. Energies are electronic, with no zero-point energy unless they say so. Against 9 binding energies of H, O and small molecules on Ru, Rh and Ir, derived from measurements, the mean absolute error was 0.33 eV (29% of the mean size) in rev-vdW-DF2, 0.49 (43%) in r²SCAN+rVV10, 0.33 (29%) in optB88-vdW and 0.29 (25%) in RPBE. In rev-vdW-DF2, all of them were too strong. RPBE's error is mostly that of NH₃ and two alkanes, which it binds too weakly or not at all. In rev-vdW-DF2, 7 differences between them of over 0.2 eV (0.61 on average) were 25% off, and 100% had the right sign. So rev-vdW-DF2 missed our pass mark (0.2 eV and 25%, with differences under 50% off and 85% right in sign). Trends between faces are barely tested. No measured case had a halogen, a precursor or a large ligand, or was on Mo or a compound."], "members": [{"member": "CoSi₂(111)", "rev-vdW-DF2": 4.64, "r²SCAN+rVV10": 5.11, "optB88-vdW": 4.64, "RPBE": 6.53}, {"member": "NiSi(010)", "rev-vdW-DF2": 3.86, "r²SCAN+rVV10": 4.18, "optB88-vdW": 3.78, "RPBE": 5.91}, {"member": "NiSi(111)", "rev-vdW-DF2": 4.14, "r²SCAN+rVV10": 4.55, "optB88-vdW": 4.12, "RPBE": 6.33}, {"member": "NiSi₂(111)", "rev-vdW-DF2": 4.71, "r²SCAN+rVV10": 5.25, "optB88-vdW": 4.64, "RPBE": 6.56}, {"member": "η₂-CuAl(001)", "rev-vdW-DF2": 4.41, "r²SCAN+rVV10": 5.11, "optB88-vdW": 4.18, "RPBE": 6.09}], "agreement": {"margin": 0.05, "all methods but RPBE": {"on_each_member's_sign": {"agree": 5, "disagree": 0}, "on_each_pair's_order": {"agree": 8, "disagree": 0, "too_close_to_tell": 2}}, "all methods": {"on_each_member's_sign": {"agree": 5, "disagree": 0}, "on_each_pair's_order": {"agree": 7, "disagree": 1, "too_close_to_tell": 2}}, "r²SCAN+rVV10 against rev-vdW-DF2": {"on_each_member's_sign": {"agree": 5, "disagree": 0}, "on_each_pair's_order": {"agree": 9, "disagree": 0, "too_close_to_tell": 1}, "mean_difference": 0.488, "mean_absolute_difference_as_percent_of_the_mean_size": 11.2, "mean_absolute_difference_in_changes_between_members_as_percent_of_their_mean_size": 40.5}, "optB88-vdW against rev-vdW-DF2": {"on_each_member's_sign": {"agree": 5, "disagree": 0}, "on_each_pair's_order": {"agree": 9, "disagree": 0, "too_close_to_tell": 1}, "mean_difference": -0.08, "mean_absolute_difference_as_percent_of_the_mean_size": 1.8, "mean_absolute_difference_in_changes_between_members_as_percent_of_their_mean_size": 23.6}, "RPBE against rev-vdW-DF2": {"on_each_member's_sign": {"agree": 5, "disagree": 0}, "on_each_pair's_order": {"agree": 8, "disagree": 1, "too_close_to_tell": 1}, "mean_difference": 1.93, "mean_absolute_difference_as_percent_of_the_mean_size": 44.4, "mean_absolute_difference_in_changes_between_members_as_percent_of_their_mean_size": 55.5}}}]}